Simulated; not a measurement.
{"formula": "EuCrH5", "space_group": "Pnma", "property": "electric field gradients and quadrupole couplings", "method": {"name": "r²SCAN", "program": "dft", "known_error": "In our tests on 74 crystals, none a known magnet or with a U, 83 quadrupole couplings lay typically 10% from the measured ones, but small ones can be far off, and in four salts with nearly degenerate d orbitals Fe's Mössbauer splittings were mostly 1.6 to 3 times too large."}, "notes": ["The gradients are for atoms at rest. Vzz is the tensor's principal value of largest size. A coupling is the size of eQVzz/h, for the isotope's tabulated quadrupole moment Q (Stone, IAEA, INDC(NDS)-0833, 2021). A site's number counts its element's sites in the structure's order.", "Spin–orbit coupling is left out, which can move the gradients at and beside Eu. In our tests it moved some heavy elements' by next to nothing, and Bi's in Bi₂Se₃ by over half.", "We haven't compared a gradient at Eu with measurement, so the known error doesn't cover it.", "The gradients are those of the magnetic state, whose order, uneven filling of the orbitals or slight distortion can give a site a gradient or an asymmetry that the structure's symmetry forbids. Where it makes a site's atoms differ, the largest is given. An NQR line leaves out the hyperfine field of that order, which would split it.", "Our tests had no ²H.", "The remaining notes are on the crystal's structure and ground state.", "r²SCAN can make the volume of a compound of divalent Eu 5% too small.", "r²SCAN can give a metal moments that are too large, or that the real one lacks, and can choose the wrong order."], "caution": "Some of these results are doubtful; see the notes after them.", "structure": {"cell": {"a": 4.509, "b": 4.806, "c": 11.991}, "sites": [["Eu", "4c", 0.2317, 0.25, 0.1], ["Cr", "4c", 0.2212, 0.25, 0.827], ["H", "4c", 0.4213, 0.25, 0.5901], ["H", "8d", -0.0048, 0.5252, 0.2532], ["H", "8d", 0.1894, 0.5007, 0.423]], "relaxed_in": "r²SCAN", "starting_structure": "a guess, made by putting other elements into another crystal's structure, and relaxing or resizing it with learned potentials"}, "values": {"sites": {"Eu": {"Vzz_1e21_V_per_m2": 4.31, "asymmetry": 0.18, "isotope": "151Eu", "quadrupole_coupling_size_MHz": 94.0, "highest_NQR_line_MHz": 28.0}, "Cr": {"Vzz_1e21_V_per_m2": 2.05, "asymmetry": 0.56, "Vzz_axis": "towards a neighbouring H", "isotope": "53Cr", "quadrupole_coupling_size_MHz": 7.45, "highest_NQR_line_MHz": 3.91}, "H1": {"Vzz_1e21_V_per_m2": 0.66, "asymmetry": 0.41, "isotope": "2H", "quadrupole_coupling_size_MHz": 0.045, "highest_NQR_line_MHz": 0.039}, "H2": {"Vzz_1e21_V_per_m2": 0.41, "asymmetry": 0.8, "isotope": "2H", "quadrupole_coupling_size_MHz": 0.029, "highest_NQR_line_MHz": 0.027}, "H3": {"Vzz_1e21_V_per_m2": 0.64, "asymmetry": 0.35, "isotope": "2H", "quadrupole_coupling_size_MHz": 0.044, "highest_NQR_line_MHz": 0.037}}}, "ground_state": {"method": "r²SCAN", "program": "dft", "energy_above_hull_meV_per_atom": 0, "magnetic_order": "ferrimagnetic", "kind_of_order_is_decided_in_this_method": false}, "notes_on_the_results": {"notes": ["By Löwdin's projections, Cr's d orbitals hold 4.96 electrons, and dxy + dx²−y² − (dxz + dyz)/2 − dz² is +0.02, with z along the axis of Vzz. These counts move charge from anions to cations, so they compare only between sites with like neighbours, and to about 0.03 electron. A positive imbalance makes Vzz more positive, but uneven p orbitals, which aren't counted, often outweigh it.", "At Eu, H1, H2 and H3, a coarser mesh of k-points may change the gradient by up to a quarter, or by 0.04 × 10²¹ V/m² where it is small.", "The remaining notes are on the crystal's structure and ground state.", "The magnetic order is undecided, since the lowest states are too close to rank with confidence.", "r²SCAN puts europium's filled 4f states too high, which often closes a gap, and then makes its magnetic order unreliable. In that functional the crystal's electrons nearly fill whole bands, so the real one may well be a semiconductor."]}, "run_times": {"this_property": ["r²SCAN single point with electric field gradients, 2 runs (28 atoms, spin-polarised): 47 s (210 k-points) and 59 s (384 k-points) on 16 vCPUs (Intel Xeon).", "r²SCAN single point (28 atoms, 384 k-points, spin-polarised): 4.0 min on 16 vCPUs (Intel Xeon).", "Together these used 91 vCPU-minutes."]}}